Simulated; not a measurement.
{"material": "amorphous SiO₂/largely crystalline HfO₂ with an oxide layer of 50% Ba and 50% Y", "family": "dipole layers between amorphous silica and largely crystalline hafnia", "design": {"dopant": "Y", "codopant": "Ba", "share": 50}, "added_cations_1e14_per_cm2": {"Ba": 3.63, "Y": 3.63}, "method": "Learned potentials made this structure. NEP89 quenched the two films, and PET-MAD relaxed them, and then, with every mass set to 25 u, melted the middle of the stack at 5000 K, held it at 3200 K for 4.5 ps, cooled it to 1400 K in 9 ps and then to 100 K, and relaxed it. r²SCAN at 500 eV (PAW, Γ point, dipole correction) then relaxed it for up to 12 steps, towards 0.12 eV/Å. Atoms tagged 0 stayed where the potentials put them, and those tagged 2 moved as one body. The undoped stacks' and crystalline oxides' values were calculated beforehand in the DFT code, with the same PAW files. A threshold shift is the vacuum step of a blank, which is the same stack with a layer of HfO₂, less this stack's.", "check_against_measurements": "This method missed its check: for six elements, differences between mean shifts were 0.32 V off, where 0.25 was allowed and predicting no change gives 0.44. That supports a large change's direction, and not its size. The other quantities are unchecked. No measured shift was compared for Ba. Measured with Y alone, in other stacks: −0.14 V for 0.1 nm of its oxide, and −0.22 V for 0.7 nm (Zheng et al., IEEE Transactions on Electron Devices, 2022).", "limits": "There is no silicon channel, gate metal or fixed charge, and the layer was put at the interface by hand. The potentials have no explicit long-range electrostatics. PET-MAD's energies favour large dipoles more than r²SCAN's do, so it probably exaggerates differences between layers. The slab's free faces can set its gap. The melt's height is fixed by an assumed volume for each oxide, which the added thickness mostly repeats.", "note": "This is one small glass. Its step scatters from glass to glass by 0.6 to 1.2 V, depending on the layer, so only the mean of many is a prediction. A state's shares are as the DFT code divides it among the atoms, and another division would give other shares.", "zero_of_the_shifts": "The blank only adds HfO₂ to HfO₂, which should shift nothing, yet its vacuum step lies 0.26 ± 0.05 V from that of the stack with no layer, for an unknown cause. So the zero of these shifts is unsure by about that much, and those from the blank were mostly more negative than the measured ones.", "threshold_shift_of_all_cells_V": {"mean": -1.091, "standard_error": 0.063, "cells": 128, "mean_from_the_stack_with_no_layer": -0.827}, "r2SCAN": {"vacuum_step_hafnia_less_silica_eV": -0.748, "slab_gap_eV": 4.426, "highest_filled_state_shares": {"O": 0.93, "Si": 0.0, "Hf": 0.03, "Ba": 0.03, "Y": 0.01}, "lowest_empty_state_shares": {"O": 0.66, "Si": 0.15, "Hf": 0.09, "Ba": 0.07, "Y": 0.02}, "threshold_shift_V": -1.196, "largest_force_left_eV_per_angstrom": 0.087, "dopants": {"Ba": {"effective_coordination_number": 5.68, "oxygen_bond_angstrom": 2.689, "share_of_its_oxygens_on_Si": 0.35, "share_of_its_oxygens_on_Hf": 0.7}, "Y": {"effective_coordination_number": 5.77, "oxygen_bond_angstrom": 2.28, "share_of_its_oxygens_on_Si": 0.24, "share_of_its_oxygens_on_Hf": 0.76}}, "Si_O_Si_bridges": 45, "oxygens_on_one_Si": 6, "O_O_bonds": 0}, "structure_from_the_learned_potentials": {"cell_angstrom": [10.5, 10.5, 30.0], "elements": "O O O O O Si Si O Si Si Si Si O O O O O O Si O O O Si O Si Si O Si Si O O O O O O Si O O O O Si O O O O Si Si Si O O O Si Si Si O O O O O O O Si O O O Si O O Si Si O O Hf Hf O Hf Hf O Hf O O O O O Hf O O O O Hf O O Hf Hf Hf Hf Hf O Hf O O Hf Hf O O O O O O O O Hf O O Hf O Hf O O O O O Hf O O Hf O O O O O Hf O O O O Hf O Hf O O O Hf O O O Ba Y O O O Ba Ba O O Y O Ba Y Y O O", "tags": "111000101010110100111100010011000101110011101011010100111101110001110000212121122211121111122121111122212111222222222221211111122122211121121222111111111111111111", "positions_angstrom": [[6.96, 0.485, 9.825], [1.071, 8.015, 9.722], [0.437, 7.139, 13.636], [3.056, 2.138, 5.538], [9.836, 2.84, 7.831], [6.588, 8.017, 8.788], [9.316, 7.11, 13.784], [6.633, 6.939, 7.584], [2.68, 8.227, 9.539], [5.746, 5.693, 7.096], [7.649, 4.885, 13.341], [9.728, 3.36, 6.277], [9.408, 10.141, 10.701], [6.638, 5.275, 14.518], [7.892, 8.933, 8.633], [3.375, 9.7, 13.09], [4.562, 0.267, 6.706], [6.863, 2.815, 7.771], [7.89, 6.845, 11.206], [2.808, 1.977, 13.179], [9.632, 1.584, 12.318], [6.668, 7.45, 10.319], [1.737, 2.535, 6.372], [1.404, 1.349, 7.448], [3.181, 6.99, 6.951], [0.283, 6.615, 10.002], [0.522, 5.616, 8.78], [4.098, 9.515, 7.572], [0.01, 0.776, 11.216], [5.872, 7.828, 15.962], [2.936, 9.624, 8.724], [5.341, 8.984, 8.461], [10.031, 4.957, 6.402], [1.526, 4.54, 13.301], [1.696, 6.51, 6.55], [3.02, 0.616, 12.292], [3.456, 8.197, 10.95], [2.831, 6.851, 13.096], [3.284, 7.019, 8.586], [5.412, 4.876, 8.457], [8.176, 1.757, 13.055], [1.505, 0.284, 11.694], [7.35, 5.454, 11.838], [1.871, 3.975, 7.14], [7.901, 3.322, 13.303], [6.883, 3.196, 6.176], [1.426, 6.077, 12.844], [2.321, 3.331, 14.087], [3.531, 8.483, 6.449], [3.69, 3.98, 14.651], [0.426, 2.668, 5.416], [3.733, 8.151, 12.554], [5.512, 3.273, 8.571], [0.095, 1.511, 8.404], [9.189, 6.74, 10.244], [8.422, 7.727, 12.519], [0.964, 5.99, 11.317], [9.078, 5.513, 13.797], [6.562, 4.777, 6.047], [6.834, 1.311, 12.174], [0.406, 1.736, 9.965], [8.396, 10.268, 9.387], [9.449, 0.382, 8.306], [4.343, 6.039, 6.371], [8.344, 2.953, 5.569], [5.916, 1.298, 10.834], [5.617, 2.722, 10.094], [5.118, 7.705, 13.174], [0.892, 5.282, 7.242], [4.426, 1.811, 6.329], [4.299, 2.592, 7.752], [5.72, 2.302, 5.481], [7.467, 1.622, 24.154], [0.524, 2.572, 20.47], [2.214, 0.478, 24.573], [9.185, 5.33, 19.263], [3.966, 1.629, 24.153], [5.755, 9.307, 20.873], [0.283, 8.102, 20.42], [2.211, 5.732, 24.581], [0.464, 2.882, 22.575], [9.214, 8.172, 24.523], [5.917, 6.782, 20.389], [9.2, 6.793, 20.689], [3.986, 2.503, 20.516], [5.719, 0.478, 24.577], [4.328, 9.001, 18.771], [9.339, 1.911, 16.886], [2.258, 8.868, 20.756], [7.463, 2.712, 20.438], [2.605, 10.021, 16.853], [0.462, 5.407, 22.766], [3.962, 6.882, 24.151], [4.291, 8.96, 16.788], [9.215, 9.54, 23.044], [5.535, 5.185, 19.124], [7.578, 8.062, 20.302], [5.651, 4.01, 20.914], [0.228, 3.31, 16.992], [7.897, 6.827, 18.56], [9.212, 5.73, 24.584], [0.463, 1.625, 24.154], [5.715, 9.543, 23.048], [9.26, 1.587, 20.356], [5.714, 5.734, 24.58], [0.744, 6.55, 19.126], [7.484, 9.454, 18.838], [2.184, 4.049, 20.868], [7.466, 0.157, 22.756], [5.713, 2.92, 24.528], [9.215, 2.917, 24.536], [2.213, 9.546, 23.045], [2.211, 8.173, 24.517], [0.463, 8.133, 22.564], [7.465, 6.879, 24.153], [0.463, 0.16, 22.758], [9.214, 4.289, 23.061], [7.473, 2.88, 22.575], [5.71, 8.174, 24.523], [5.792, 1.479, 20.731], [3.965, 8.134, 22.565], [2.183, 1.436, 20.78], [2.18, 5.05, 19.03], [0.273, 4.003, 19.023], [3.228, 7.385, 16.063], [5.845, 0.173, 19.076], [1.316, 2.79, 15.249], [7.469, 8.129, 22.567], [3.963, 5.406, 22.768], [3.991, 3.808, 18.922], [3.967, 0.16, 22.761], [5.714, 4.294, 23.058], [2.216, 2.92, 24.528], [7.212, 1.604, 18.655], [9.169, 4.069, 20.957], [7.418, 4.236, 19.058], [0.462, 6.881, 24.15], [9.345, 4.883, 17.034], [4.209, 7.942, 20.487], [9.213, 0.473, 24.574], [9.203, 9.308, 20.935], [7.466, 5.406, 22.767], [2.211, 4.293, 23.057], [3.966, 2.882, 22.571], [3.668, 6.377, 19.34], [8.861, 7.815, 15.141], [7.164, 2.726, 16.284], [2.188, 10.458, 19.004], [5.686, 5.267, 17.116], [4.392, 0.784, 11.314], [0.276, 9.28, 18.758], [0.863, 7.718, 16.601], [6.76, 9.411, 14.182], [0.915, 1.706, 18.451], [4.033, 1.162, 18.965], [4.544, 6.08, 15.001], [1.963, 4.531, 17.175], [3.556, 2.195, 16.705], [9.209, 0.444, 18.514], [7.502, 6.441, 16.488], [5.482, 0.14, 16.84], [8.06, 1.008, 14.431]]}, "structure_after_r2SCAN": {"cell_angstrom": [10.5, 10.5, 30.0], "elements": "O O O O O Si Si O Si Si Si Si O O O O O O Si O O O Si O Si Si O Si Si O O O O O O Si O O O O Si O O O O Si Si Si O O O Si Si Si O O O O O O O Si O O O Si O O Si Si O O Hf Hf O Hf Hf O Hf O O O O O Hf O O O O Hf O O Hf Hf Hf Hf Hf O Hf O O Hf Hf O O O O O O O O Hf O O Hf O Hf O O O O O Hf O O Hf O O O O O Hf O O O O Hf O Hf O O O Hf O O O Ba Y O O O Ba Ba O O Y O Ba Y Y O O", "tags": "111000101010110100111100010011000101110011101011010100111101110001110000212121122211121111122121111122212111222222222221211111122122211121121222111111111111111111", "positions_angstrom": [[6.972, 0.488, 9.787], [1.088, 8.021, 9.731], [0.532, 7.075, 13.6], [3.056, 2.138, 5.538], [9.836, 2.84, 7.831], [6.588, 8.017, 8.788], [9.414, 7.004, 13.732], [6.633, 6.939, 7.584], [2.695, 8.228, 9.544], [5.746, 5.693, 7.096], [7.724, 4.827, 13.251], [9.728, 3.36, 6.277], [9.42, 10.114, 10.684], [6.762, 5.272, 14.442], [7.892, 8.933, 8.633], [3.383, 9.657, 13.059], [4.562, 0.267, 6.706], [6.863, 2.815, 7.771], [7.921, 6.825, 11.18], [2.875, 1.935, 13.091], [9.651, 1.556, 12.284], [6.692, 7.446, 10.314], [1.737, 2.535, 6.372], [1.404, 1.349, 7.448], [3.181, 6.99, 6.951], [0.308, 6.615, 10.001], [0.522, 5.616, 8.78], [4.098, 9.515, 7.572], [0.03, 0.744, 11.197], [6.0, 7.7, 15.957], [2.936, 9.624, 8.724], [5.341, 8.984, 8.461], [10.031, 4.957, 6.402], [1.638, 4.489, 13.245], [1.696, 6.51, 6.55], [3.046, 0.557, 12.24], [3.506, 8.193, 10.926], [2.923, 6.801, 13.036], [3.284, 7.019, 8.586], [5.412, 4.876, 8.457], [8.186, 1.696, 13.006], [1.519, 0.232, 11.656], [7.402, 5.405, 11.758], [1.871, 3.975, 7.14], [7.881, 3.256, 13.226], [6.883, 3.196, 6.176], [1.525, 6.024, 12.797], [2.427, 3.274, 14.024], [3.531, 8.483, 6.449], [3.808, 3.896, 14.584], [0.426, 2.668, 5.416], [3.801, 8.123, 12.531], [5.512, 3.273, 8.571], [0.095, 1.511, 8.404], [9.216, 6.753, 10.214], [8.487, 7.66, 12.509], [1.012, 5.959, 11.284], [9.197, 5.404, 13.645], [6.562, 4.777, 6.047], [6.835, 1.242, 12.148], [0.415, 1.726, 9.959], [8.402, 10.261, 9.381], [9.449, 0.382, 8.306], [4.343, 6.039, 6.371], [8.344, 2.953, 5.569], [5.918, 1.263, 10.808], [5.617, 2.703, 10.086], [5.202, 7.717, 13.132], [0.892, 5.282, 7.242], [4.426, 1.811, 6.329], [4.299, 2.592, 7.752], [5.72, 2.302, 5.481], [7.642, 1.486, 24.075], [0.7, 2.466, 20.395], [2.389, 0.343, 24.494], [9.359, 5.226, 19.198], [4.141, 1.493, 24.074], [5.924, 9.187, 20.786], [0.459, 7.986, 20.343], [2.386, 5.596, 24.502], [0.638, 2.746, 22.496], [9.389, 8.036, 24.443], [6.09, 6.675, 20.291], [9.372, 6.678, 20.624], [4.15, 2.388, 20.438], [5.894, 0.342, 24.497], [4.467, 8.902, 18.705], [9.497, 1.788, 16.819], [2.428, 8.754, 20.683], [7.634, 2.602, 20.362], [2.753, 9.939, 16.782], [0.636, 5.272, 22.687], [4.136, 6.746, 24.072], [4.433, 8.868, 16.729], [9.389, 9.404, 22.965], [5.682, 5.068, 19.068], [7.753, 7.951, 20.224], [5.81, 3.893, 20.83], [0.371, 3.197, 16.931], [8.086, 6.736, 18.491], [9.386, 5.594, 24.505], [0.638, 1.489, 24.075], [5.89, 9.407, 22.969], [9.43, 1.488, 20.281], [5.888, 5.598, 24.501], [0.91, 6.446, 19.039], [7.651, 9.35, 18.758], [2.351, 3.933, 20.782], [7.641, 0.021, 22.677], [5.888, 2.785, 24.449], [9.39, 2.781, 24.457], [2.388, 9.41, 22.966], [2.386, 8.037, 24.438], [0.638, 7.998, 22.485], [7.639, 6.743, 24.074], [0.638, 0.024, 22.679], [9.388, 4.153, 22.982], [7.648, 2.744, 22.496], [5.885, 8.039, 24.444], [5.962, 1.362, 20.667], [4.14, 7.998, 22.486], [2.352, 1.317, 20.71], [2.339, 4.937, 18.939], [0.44, 3.903, 18.946], [3.347, 7.304, 16.012], [6.009, 0.062, 19.019], [1.426, 2.705, 15.169], [7.644, 7.993, 22.487], [4.138, 5.271, 22.689], [4.146, 3.693, 18.838], [4.142, 0.024, 22.681], [5.889, 4.159, 22.979], [2.391, 2.784, 24.449], [7.374, 1.492, 18.591], [9.342, 3.955, 20.874], [7.579, 4.136, 18.987], [0.637, 6.745, 24.071], [9.485, 4.76, 16.956], [4.376, 7.828, 20.413], [9.388, 0.338, 24.495], [9.378, 9.193, 20.844], [7.641, 5.27, 22.688], [2.386, 4.157, 22.978], [4.141, 2.746, 22.492], [3.823, 6.262, 19.289], [8.971, 7.667, 15.111], [7.303, 2.624, 16.27], [2.361, 10.352, 18.945], [5.822, 5.134, 17.048], [4.404, 0.717, 11.245], [0.449, 9.173, 18.684], [0.984, 7.705, 16.511], [6.903, 9.301, 14.224], [1.094, 1.611, 18.385], [4.207, 1.062, 18.888], [4.668, 5.98, 15.0], [2.128, 4.409, 17.089], [3.685, 2.077, 16.617], [9.378, 0.324, 18.462], [7.642, 6.306, 16.449], [5.64, 0.035, 16.741], [8.108, 0.957, 14.386]]}, "run_times": ["melt and quench of 2 cells with the learned potential PET-MAD, 64 runs (162 atoms): 2,029 to 4,530 s each on 4 vCPUs (AMD EPYC, Intel Xeon).", "r²SCAN relaxation, 128 runs (162 atoms): 105 to 1,453 s each on 16 vCPUs (AMD EPYC, Intel Xeon).", "HSE06 single point, 4 runs (162 atoms): 361 to 460 s each on 16 vCPUs (AMD EPYC)."]}